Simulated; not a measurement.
{"film": "amorphous Sc₂O₃", "guest": "Pd", "charge": "0", "method": "Plane-wave PAW DFT in our DFT code, at Γ, in fixed periodic cells with one added atom of the guest. Many starts were proposed by a learned potential, and r²SCAN found every structure here, with a cutoff of 330 eV, coarse grids and a held total spin. Energies are single points at those structures, with a free spin and the program's search for lower electronic states, in r²SCAN, r²SCAN+rVV10 and PBEsol at 570 eV, and in HSE06 and DD-PBE0 at 510 eV. (The cutoffs are smooth, and the program's warnings quote their upper ends, 10% higher.) Another method may prefer another site, spin or path than r²SCAN's. DD-PBE0 is PBE0 with 1/ε∞ of exact exchange, here 0.23. A full shell with a wide gap was tested for a magnetic state only in r²SCAN. There is no spin–orbit coupling, and no thermal or zero-point term. A cell's highest filled and lowest empty Kohn–Sham levels are given where they lie at the guest, shifted for its images, which can put them outside the gap.", "cells": "The film is modelled by 6 periodic cells, with no surface, which were chosen from 11 for a low energy and a wide gap. First the learned potential PET-MAD-S 1.6 quenched them from the melt at a median rate of about 300 K/ps, with springs to keep hot anions from pairing. r²SCAN, in an earlier build of our DFT code, then aged each by keeping whichever of over 100 local disturbances lowered it, and r²SCAN+rVV10 relaxed it to zero stress. This record uses 2 of them.", "check_against_measurements": "This film and charge haven't been checked. In the method's main check, which it missed, singly charged ions' barriers in SiO₂ and As₂Se₃ were about a quarter too low. Six looser comparisons were from 56% too low to 31% too high, and four disputed or doubtful measurements were missed by factors of 2 to 9.", "known_errors": "Cells' barriers scatter by a median 21% of their mean. A missed chain leaves a barrier too high, and a missed site too low. Searched twice as hard from another seed, 11 barriers under 2.8 eV moved by a mean of 7% (37% at worst). Higher ones are usually too high: 11 moved by a mean of 12% (39% at worst), mostly downwards. The RPA, at r²SCAN's structures, differed from 113 full shells' barriers by a mean of 4%, and VASP's r²SCAN from 14 barriers by 1%. In cells four times as large, 9 barriers at charge +1 moved by a mean of 1.4%, and 3 other saddles weren't found again. Real films have rarer and deeper traps, and other defects, than a few small cells do.", "film_alone": {"atoms_in_a_cell": {"O": 63, "Sc": 42}, "density_g_per_cm3": 3.88, "r²SCAN_permittivity_at_Γ_as_a_median_of_three_cells": {"static": 20.17, "optical": 4.29}, "gap_at_Γ_eV": {"r²SCAN": 4.35, "r²SCAN+rVV10": 4.34, "PBEsol": 3.83, "HSE06": 5.58, "DD-PBE0": 6.14}}, "definitions": "A cell's barrier is the highest top on the lowest chain of hops found that takes the guest from its lowest site to a site at least 10 Å away, and counts from the lowest site. The search, in r²SCAN, pulled the guest from the low sites in many directions, ran elastic bands between some of them, converged the saddles that mattered, and relaxed to both sides of each. The other methods were run only at the first site and r²SCAN's one or two highest tops, so they can miss their own highest. It's that atom's own barrier, with no field and no other defect. The charge is the whole cell's, and the barrier has no correction for its images. The film's strain energy is that of its atoms as they stand, with the guest taken away, over the untouched film. Its lasting change compares the last site with the first, each emptied and relaxed. Two of the film's atoms count as bonded up to 0.33 Å over their covalent radii's sum, unless both are Si, Ge, B or P and they share two or more N, O or C neighbours. A bond is listed as broken or made only if their distance also changes by over 0.5 Å, and a metal's contacts with metals, Si or Ge aren't listed.", "this_charge's_mean_energy_over_the_stablest_at_mid-gap_eV": {"r²SCAN": 0.0, "HSE06": 0.0}, "mean_barrier_eV": {"r²SCAN": 1.86, "r²SCAN+rVV10": 1.87, "PBEsol": 1.75, "HSE06": 1.9, "DD-PBE0": 1.9}, "methods_spread_percent_of_r²SCAN's": 8, "methods_agree_on_the_cells'_order": true, "rates": {"about": "log₁₀ of the rate a second of such a move, from each method's mean barrier, with an assumed prefactor of 10¹³ a second, no field, and the film and the charge unchanged. An error of 0.2 eV is 1.5 powers of ten at 400 °C.", "100 °C": {"r²SCAN": -12.1, "r²SCAN+rVV10": -12.3, "PBEsol": -10.6, "HSE06": -12.7, "DD-PBE0": -12.7, "r²SCAN's_slowest_and_fastest_cells": [-12.3, -12.1]}, "400 °C": {"r²SCAN": -0.9, "r²SCAN+rVV10": -1.0, "PBEsol": -0.1, "HSE06": -1.2, "DD-PBE0": -1.2, "r²SCAN's_slowest_and_fastest_cells": [-1.0, -0.9]}}, "by_cell": {"cell 1": {"search": "5 paths that a learned potential proposed, 341 pulls and 13 bands met 121 sites and 43 converged saddles, in 10,306 force calls, of which the last 3,876 gained little or nothing.", "barrier_eV": {"r²SCAN": 1.87, "r²SCAN+rVV10": 1.88, "PBEsol": 1.65, "HSE06": 1.88, "DD-PBE0": 1.89}, "r²SCAN": {"lowest_site": {"film's_bonds_changed": {"broken": {"Sc–O": 16}, "made": {"Sc–O": 13}}, "neighbours_Å": "O 2.12, O 2.17, O 2.50, Sc 2.50, O 2.55, Sc 2.67", "guest's_Bader_charge_e": 0.02, "cell's_moment_μB": 0, "highest_filled_level": {"over_the_film's_valence_edge_eV": 1.55, "share_on_the_guest": 0.62}, "film's_strain_energy_eV": 0.51, "atoms_within_3.6_Å_of_the_guest_xyz": "O -1.30 -0.08 1.67; O 1.18 -1.01 -1.51; O 2.05 1.41 -0.22; Sc -1.66 1.45 -1.19; O 1.57 -0.98 1.75; Sc 1.55 -2.17 0.15; O -0.81 2.60 0.54; Sc 0.32 0.29 2.79; Sc -2.47 -1.43 0.80; Sc -0.60 -1.33 -2.61; O -2.02 -2.01 -1.23; Sc 0.93 2.99 -0.58; O -0.23 -3.17 0.46; O -0.06 2.34 -2.26; O -3.25 0.48 -0.42; Sc 2.99 0.02 -1.46; O -2.04 0.17 -2.89"}, "highest_top": {"distance_from_the_lowest_site_Å": 1.4, "film's_bonds_changed_since_then": {"made": {"Sc–O": 1}}, "neighbours_Å": "O 2.00, O 2.10, Sc 2.38, O 2.52, O 2.52, Sc 2.55, Sc 2.63", "guest's_Bader_charge_e": 0.02, "cell's_moment_μB": 0, "highest_filled_level": {"over_the_film's_valence_edge_eV": 1.79, "share_on_the_guest": 0.53}, "film's_strain_energy_eV": 1.28, "atoms_within_3.6_Å_of_the_guest_xyz": "O -0.91 1.59 0.81; O 0.46 -2.05 -0.12; Sc -2.36 -0.05 0.33; O 2.24 0.11 1.13; O -1.53 -0.84 -1.82; Sc 2.25 -1.07 -0.53; Sc 0.88 1.45 2.00; O 1.80 0.04 -2.18; Sc -1.09 2.63 -1.19; Sc -0.10 -0.14 -3.16; Sc -0.75 -2.73 -1.68; O -2.43 -1.59 1.69; O -2.85 1.64 -1.02"}, "hops": [{"top_eV": 1.87, "neighbours_at_the_top_Å": "O 2.00, O 2.10, Sc 2.38, O 2.52, O 2.52, Sc 2.55, Sc 2.63", "next_site_eV": 0.15, "neighbours_there_Å": "O 2.15, O 2.40, O 2.53, Sc 2.65, Sc 2.86, Sc 2.89", "guest_moves_Å": 3.7, "film's_largest_move_Å": 0.6}, {"top_eV": 1.26, "neighbours_at_the_top_Å": "O 2.25, O 2.26, O 2.37, Sc 2.52, Sc 2.60, Sc 2.84, Sc 2.86", "next_site_eV": 0.86, "neighbours_there_Å": "O 2.05, O 2.06, Sc 2.47, O 2.49", "guest_moves_Å": 2.8, "film's_largest_move_Å": 0.8}, {"top_eV": 1.7, "neighbours_at_the_top_Å": "O 1.99, O 2.36, Sc 2.50, Sc 2.53, O 2.54, O 2.63, Sc 2.77", "next_site_eV": 1.36, "neighbours_there_Å": "O 1.98, O 2.12, Sc 2.46, Sc 2.52, O 2.57, Sc 3.03", "guest_moves_Å": 1.7, "film's_largest_move_Å": 1.2, "lesser_sites_passed": 2}, {"top_eV": 1.73, "neighbours_at_the_top_Å": "O 2.04, O 2.26, O 2.45, Sc 2.57, Sc 2.69, Sc 2.93", "next_site_eV": 0.72, "neighbours_there_Å": "O 1.95, O 2.00, Sc 2.61, Sc 2.83", "guest_moves_Å": 1.1, "film's_largest_move_Å": 1.2}, {"top_eV": 1.34, "neighbours_at_the_top_Å": "O 2.06, O 2.09, Sc 2.50, O 2.61, Sc 2.61, Sc 2.71", "next_site_eV": 0.32, "neighbours_there_Å": "O 1.99, O 2.00, O 2.56, Sc 2.58, Sc 2.70", "guest_moves_Å": 3.6, "film's_largest_move_Å": 1.3, "lesser_sites_passed": 2}, {"top_eV": 1.36, "neighbours_at_the_top_Å": "O 2.04, O 2.27, O 2.32, Sc 2.41, Sc 2.43", "next_site_eV": 0.0, "neighbours_there_Å": "O 2.12, O 2.17, O 2.50, Sc 2.50, O 2.55, Sc 2.67", "guest_moves_Å": 3.4, "film's_largest_move_Å": 1.1, "lesser_sites_passed": 1}], "film's_bonds_changed_at_the_end": "none", "lasting_change_in_the_film_eV": 0.0}}, "cell 2": {"search": "1254 pulls and 43 bands met 147 sites and 59 converged saddles, in 24,943 force calls, of which the last 7,263 gained little or nothing. It had gone on from a lower site that was found after it first ended.", "barrier_eV": {"r²SCAN": 1.85, "r²SCAN+rVV10": 1.85, "PBEsol": 1.85, "HSE06": 1.91, "DD-PBE0": 1.91}, "r²SCAN": {"lowest_site": {"film's_bonds_changed": {"broken": {"Sc–O": 11}, "made": {"Sc–O": 9}}, "neighbours_Å": "O 2.02, O 2.04, Sc 2.92, Sc 2.98", "guest's_Bader_charge_e": -0.08, "cell's_moment_μB": 0, "highest_filled_level": {"over_the_film's_valence_edge_eV": 1.45, "share_on_the_guest": 0.58}, "film's_strain_energy_eV": 0.66, "atoms_within_3.6_Å_of_the_guest_xyz": "O 0.08 0.06 2.02; O 0.23 0.12 -2.02; Sc 1.55 1.52 1.85; Sc -1.52 1.19 -2.15; O 2.75 0.17 0.90; Sc -0.63 -1.87 -2.14; Sc 2.41 -1.64 0.27; O -2.82 -0.24 -0.83; Sc -2.39 -1.67 0.64; O 0.35 2.84 0.85; O 1.07 -2.61 -1.15; O -2.23 2.40 -0.72; O -1.49 -3.04 -0.57; Sc 0.22 -1.66 3.00; O 1.30 -2.74 1.70; Sc 1.59 1.71 -2.70; Sc -1.31 1.17 3.13"}, "highest_top": {"distance_from_the_lowest_site_Å": 1.1, "film's_bonds_changed_since_then": {"broken": {"Sc–O": 9}, "made": {"Sc–O": 12}}, "neighbours_Å": "O 2.08, O 2.22, Sc 2.54, Sc 2.60, Sc 2.65", "guest's_Bader_charge_e": 0.0, "cell's_moment_μB": 0, "highest_filled_level": {"over_the_film's_valence_edge_eV": 1.45, "share_on_the_guest": 0.67}, "lowest_empty_level": {"over_the_film's_valence_edge_eV": 4.07, "share_on_the_guest": 0.21}, "film's_strain_energy_eV": 1.6, "atoms_within_3.6_Å_of_the_guest_xyz": "O -1.75 1.07 0.33; O 2.15 0.58 0.08; Sc 0.99 2.11 1.00; Sc -2.48 -0.76 -0.04; O 0.90 -2.29 1.00; Sc 2.25 -1.31 -0.52; O -0.25 0.75 -2.60; O 0.80 -2.01 -1.86; Sc -0.81 -1.19 -2.85; O -1.79 -2.41 -1.19; O -1.99 -2.07 1.50; Sc -0.27 -1.95 2.63; Sc -1.87 1.73 2.25; O -0.16 3.40 -0.06; Sc -0.10 -3.37 -0.50; O -1.36 0.00 3.13"}, "hops": [{"top_eV": 1.09, "neighbours_at_the_top_Å": "O 2.02, O 2.02, Sc 2.85, Sc 3.00", "next_site_eV": 0.26, "neighbours_there_Å": "O 2.00, O 2.04, Sc 2.60", "guest_moves_Å": 0.5, "film's_largest_move_Å": 1.8, "lesser_sites_passed": 1}, {"top_eV": 1.85, "neighbours_at_the_top_Å": "O 2.08, O 2.22, Sc 2.54, Sc 2.60, Sc 2.65", "next_site_eV": 0.9, "neighbours_there_Å": "O 2.09, O 2.22, O 2.45, Sc 2.66, Sc 2.67", "guest_moves_Å": 3.8, "film's_largest_move_Å": 0.5, "lesser_sites_passed": 2}, {"top_eV": 1.45, "neighbours_at_the_top_Å": "O 2.02, O 2.09, O 2.56", "next_site_eV": 0.98, "neighbours_there_Å": "O 2.06, O 2.12, O 2.35", "guest_moves_Å": 1.3, "film's_largest_move_Å": 1.3, "lesser_sites_passed": 2}, {"top_eV": 1.27, "neighbours_at_the_top_Å": "O 2.02, O 2.14, O 2.57, Sc 2.96", "next_site_eV": 1.03, "neighbours_there_Å": "O 1.98, O 2.00, Sc 3.23", "guest_moves_Å": 1.1, "film's_largest_move_Å": 0.3}, {"top_eV": 1.61, "top_is": "the highest point of a pull or a band, as no saddle converged", "neighbours_at_the_top_Å": "O 2.14, O 2.25, Sc 2.40, O 2.52, O 2.56, Sc 2.60, O 2.60, Sc 2.71", "next_site_eV": 1.32, "neighbours_there_Å": "O 1.99, O 2.02, O 2.44, O 2.54, Sc 2.60, Sc 2.62, Sc 2.68, Sc 2.81", "guest_moves_Å": 3.8, "film's_largest_move_Å": 1.6, "lesser_sites_passed": 2}, {"top_eV": 1.54, "neighbours_at_the_top_Å": "O 1.99, O 2.20, O 2.29, Sc 2.52, O 2.59, Sc 2.65, Sc 3.12", "next_site_eV": 0.31, "neighbours_there_Å": "O 2.02, O 2.10", "guest_moves_Å": 1.9, "film's_largest_move_Å": 0.3}], "film's_bonds_changed_at_the_end": {"broken": {"Sc–O": 16}, "made": {"Sc–O": 21}}, "lasting_change_in_the_film_eV": -0.37}}}, "doubts": ["Some of these results are doubtful; see the notes after them."], "notes_on_the_results": {"doubts": ["In cell 1 a clearly lower chain goes 9.5 Å, so the barrier depends much on the distance that is asked."]}, "run_times": ["further relaxations at one charge, in r²SCAN at the searches' cutoff, in our DFT code, 2 runs (106 atoms): 57 to 80 s each on one H100.", "a stretch of the search for hops, in r²SCAN at the searches' cutoff, in our DFT code, 5 runs (106 atoms): 336 to 1,166 s each on one H100.", "searches for saddles and their ends with a learned potential, and not DFT, 2 runs (106 atoms): 136 to 248 s each on one shared H100.", "saddles from proposed paths, in r²SCAN at the searches' cutoff, in our DFT code (106 atoms): 65 s on one H100.", "bands that could complete a lower chain, in r²SCAN at the searches' cutoff, in our DFT code, 2 runs (106 atoms): 27 to 36 s each on one H100.", "single points in r²SCAN, with the search for lower states, in our DFT code, 9 runs (105 to 106 atoms): 94 to 752 s each on 8 vCPUs (AMD EPYC 9755).", "single points in r²SCAN, then r²SCAN+rVV10, then PBEsol, with the search for lower states, in our DFT code, 5 runs (106 atoms): 245 to 311 s each on 8 vCPUs (AMD EPYC 9755).", "single points in HSE06, then DD-PBE0, with the search for lower states, in our DFT code, 4 runs (106 atoms): 37 to 52 s each on one H100.", "relaxations of the film with the guest taken out, in r²SCAN at the searches' cutoff, in our DFT code, 3 runs (105 atoms): 139 to 211 s each on 4 vCPUs (AMD EPYC 9755).", "single points in HSE06, then DD-PBE0, with the search for lower states, in our DFT code (106 atoms): 1,513 s on 16 vCPUs (AMD EPYC 9755)."]}